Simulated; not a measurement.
{"formula": "Cs2BaSnO4", "space_group": "I-4", "property": "Mössbauer parameters", "of": {"nucleus": "119Sn"}, "method": {"name": "r²SCAN+rVV10", "program": "dft", "known_error": "In our tests its isomer shifts missed 27 measured ones by 0.12 mm/s on average, and its splittings were typically a quarter off, and too large for tin(II)."}, "notes": ["The parameters are for atoms at rest. Velocities are for the γ ray of 23.87 keV. The splitting has the sign of eQVzz, for the excited level's tabulated quadrupole moment Q of −132 mb (Stone, IAEA, INDC(NDS)-0833, 2021).", "The isomer shift is against CaSnO₃ or SnO₂, from the density at the nucleus by a straight line that is fitted to the measured shifts of 27 sites. How well it ranks similar crystals hasn't been tested.", "Spin–orbit coupling is left out, which can move the gradients at and beside Sn. In our tests it moved some heavy elements' by next to nothing, and Bi's in Bi₂Se₃ by over half.", "The remaining notes are on the crystal's structure and ground state.", "The gap in r²SCAN+rVV10 is typically 20 to 30% too narrow, by our tests."], "values": {"sites": {"Sn": {"isomer_shift_mm_per_s": 0.59, "quadrupole_splitting_mm_per_s": -0.62, "Vzz_1e21_V_per_m2": 7.45, "asymmetry": 0, "Vzz_axis": "along c"}}}, "structure": {"cell": {"a": 6.701, "c": 8.474}, "sites": [["Cs", "2a", 0, 0, 0], ["Cs", "2c", 0, 0.5, 0.25], ["Ba", "2b", 0, 0, 0.5], ["Sn", "2d", 0, 0.5, 0.75], ["O", "8g", 0.1525, 0.2993, 0.6309]], "relaxed_in": "r²SCAN+rVV10", "starting_structure": "a calculated one from the Alexandria database"}, "ground_state": {"method": "r²SCAN+rVV10", "program": "dft", "energy_above_hull_meV_per_atom": 100, "magnetic_order": "none"}, "notes_on_the_results": {"notes": ["By Löwdin's projections, Sn's valence shell holds 0.87 s and 1.55 p electrons, of which the p orbital along the axis of Vzz holds 0.51 electrons, and the two across it 0.52 each on average. These counts move charge from anions to cations, so they compare only between sites with like neighbours, and to about 0.03 electron. In our tests an imbalance of under 0.2 electron followed the gradient poorly. In a few test crystals an s electron was worth about +3.6 mm/s of shift, and a p electron −0.4."]}, "run_times": {"this_property": ["r²SCAN+rVV10 single point with electric field gradients (8 atoms, 192 k-points): 34 s on 4 vCPUs (Intel Xeon).", "r²SCAN+rVV10 single point (8 atoms, 192 k-points): 37 s on 4 vCPUs (Intel Xeon).", "Together these used 4.7 vCPU-minutes."]}}